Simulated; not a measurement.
{"formula": "Na2NiMn2O6", "space_group": "C2/m", "property": "electric field gradients and quadrupole couplings", "method": {"name": "r²SCAN+U (U = 2.4 eV on Ni and 1.7 eV on Mn)", "program": "our DFT code", "known_error": "In our tests on 74 crystals, none a known magnet or with a U, 83 quadrupole couplings lay typically 10% from the measured ones, but small ones can be far off, and in four salts with nearly degenerate d orbitals Fe's Mössbauer splittings were mostly 1.6 to 3 times too large."}, "notes": ["The gradients are for atoms at rest. Vzz is the tensor's principal value of largest size. A coupling is the size of eQVzz/h, for the isotope's tabulated quadrupole moment Q (Stone, IAEA, INDC(NDS)-0833, 2021). A site's number counts its element's sites in the structure's order.", "The gradient at Ni is less sure than the known error says. In our repeats of gradients over 0.3 × 10²¹ V/m² that passed our other checks, our DFT code's and VASP's sizes differed by over a quarter at 17 of 48 sites of Ni and 12 of 44 of Ir, against 4% of all others.", "The gradients are those of the magnetic state, whose order, uneven filling of the orbitals or slight distortion can give a site a gradient or an asymmetry that the structure's symmetry forbids. Where it makes a site's atoms differ, the largest is given. An NQR line leaves out the hyperfine field of that order, which would split it.", "The remaining notes are on the crystal's structure and ground state.", "In our tests on oxides, the gap in r²SCAN with a U missed measured ones by 0.5 eV on average, and was about as often too wide as too narrow.", "r²SCAN+U can choose the wrong magnetic order, or give one to a crystal that really has none."], "caution": "The crystal's structure or ground state is in some doubt; see the notes after the results.", "structure": {"cell": {"a": 5.001, "b": 8.756, "c": 5.623, "beta": 106.14}, "sites": [["Na", "4g", 0, 0.1607, 0], ["Ni", "2c", 0, 0, 0.5], ["Mn", "4h", 0, 0.3347, 0.5], ["O", "4i", 0.2914, 0, 0.3111], ["O", "8j", 0.2342, 0.1798, 0.689]], "relaxed_in": "r²SCAN+U (U = 2.4 eV on Ni and 1.7 eV on Mn)", "starting_structure": "a guess, made by putting other elements into another crystal's structure, and relaxing or resizing it with learned potentials"}, "values": {"sites": {"Na": {"Vzz_1e21_V_per_m2": -1.31, "asymmetry": 0.3, "Vzz_axis": "at 42° to its shortest bond (to O)", "isotope": "23Na", "quadrupole_coupling_size_MHz": 3.29, "highest_NQR_line_MHz": 1.67}, "Ni": {"Vzz_1e21_V_per_m2": -2.29, "asymmetry": 0.3, "isotope": "61Ni", "quadrupole_coupling_size_MHz": 8.97, "highest_NQR_line_MHz": 4.55}, "Mn": {"Vzz_1e21_V_per_m2": 1.4, "asymmetry": 0.45, "isotope": "55Mn", "quadrupole_coupling_size_MHz": 11.2, "highest_NQR_line_MHz": 3.23}, "O1": {"Vzz_1e21_V_per_m2": -4.09, "asymmetry": 0.64, "isotope": "17O", "quadrupole_coupling_size_MHz": 2.53, "highest_NQR_line_MHz": 0.711}, "O2": {"Vzz_1e21_V_per_m2": -4.29, "asymmetry": 0.78, "isotope": "17O", "quadrupole_coupling_size_MHz": 2.65, "highest_NQR_line_MHz": 0.727}}}, "ground_state": {"method": "r²SCAN+U", "program": "our DFT code", "energy_above_hull_meV_per_atom": 0, "magnetic_order": "ferrimagnetic", "kind_of_order_is_decided_in_this_method": false}, "notes_on_the_results": {"notes": ["The remaining notes are on the crystal's structure and ground state.", "The magnetic order is undecided, since the lowest states are too close to rank with confidence.", "The gap depends on the order: in r²SCAN+U and on the same k-points, another state, with opposed spins and no net moment, has a gap that is 0.09 eV wider."]}, "run_times": {"this_property": ["Our DFT code, r²SCAN+U single point with electric field gradients (11 atoms, 360 k-points, spin-polarised): 20 s on 16 vCPUs (AMD EPYC)."]}}